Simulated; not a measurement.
{"formula": "CsScGeTe3", "space_group": "P2_1/m", "property": "relaxed structure and formation energy", "method": {"name": "r²SCAN+rVV10", "program": "dft"}, "notes": ["A learned potential took the relaxation's first steps, and DFT finished it. No distortion of lower symmetry was looked for, except any that an order of spins or orbitals brings, so the crystal may be unstable against one.", "The values with spin–orbit coupling rest on a further run, with no atom moved. All the others leave it out.", "The hull is built from a list of measured and predicted phases of these elements, in the same method. Most of those were relaxed by a learned potential and then loosely by DFT, which in a few left the potential's cell as it was.", "In our tests the cohesive energies of 22 transition metals missed by 0.4 eV per atom on average, and a compound carries its elements' errors in proportion.", "A label such as Te1 counts that element's sites, in the structure's order.", "The formation energy is relative to bcc Cs, hcp Sc (ferromagnetic in r²SCAN+rVV10, unlike the real metal; the moments lower that metal by about 40 meV per Sc atom), diamond Ge and trigonal Te.", "Our list of phases has no other structure of this formula, so none was compared.", "Without spin–orbit coupling, a narrow gap in r²SCAN+rVV10 of a compound of Sb, Te, Hg or Tl can be too wide as well as too narrow.", "With spin–orbit coupling a gap in r²SCAN+rVV10 is usually too narrow, so it needn't be nearer the real one than the gap without."], "values": {"formation_energy_eV_per_atom": -1.031, "energy_above_hull_meV_per_atom": 0, "cohesive_energy_eV_per_atom": 3.79, "band_gap_eV": 0.91, "gap_is_direct": false, "least_direct_gap_eV": 0.95, "density_g_per_cm3": 4.9, "volume_Å3_per_atom": 35.79, "magnetic_order": "none", "formation_energy_with_spin_orbit_eV_per_atom": -1.024, "band_gap_with_spin_orbit_eV": 0.74, "least_direct_gap_with_spin_orbit_eV": 0.75, "dimensions_of_bonding": 3, "is_polar": false, "nearest_neighbours_Å": {"Ge–Te": 2.66, "Sc–Te": 2.89, "Cs–Te": 3.78}, "neighbours": {"Cs": "7 Te at 3.78 to 3.93 Å and 1 Ge at 3.81 Å", "Sc": "6 Te at 2.89 to 2.98 Å [ScTe₆ octahedron]", "Ge": "3 Te (1 at 2.66 and 2 at 2.82 Å) and 2 Ge at 2.93 Å [GeTe₃, with angles of 96 and 98°]", "Te1": "3 Sc (1 at 2.89 and 2 at 2.91 Å) and 2 Cs at 3.78 Å", "Te2": "1 Ge at 2.66 Å, 2 Sc at 2.95 Å and 2 Cs at 3.83 Å", "Te3": "2 Ge at 2.82 Å, 1 Sc at 2.98 Å and 3 Cs (1 at 3.90 and 2 at 3.93 Å)"}, "shortest_distances_of_other_pairs_Å": {"Sc–Ge": 3.93}, "lowest_mixture_of_other_formulas": [{"formula": "CsSc5Te8", "space_group": "C2/m", "share_of_atoms": 0.467, "formation_energy_eV_per_atom": -1.49, "structure_is_by_analogy": true}, {"formula": "Cs2GeTe4", "space_group": "Pnma", "share_of_atoms": 0.35, "formation_energy_eV_per_atom": -0.727, "structure_is_from": "the Materials Project"}, {"formula": "Ge", "share_of_atoms": 0.106}, {"formula": "Cs3GeTe3", "space_group": "C2/c", "share_of_atoms": 0.078, "formation_energy_eV_per_atom": -1.011, "structure_is_from": "the Materials Project"}], "energy_above_that_mixture_meV_per_atom": -2}, "structure": {"cell": {"a": 9.548, "b": 4.17, "c": 11.756, "beta": 113.44}, "sites": [["Cs", "2e", 0.0503, 0.25, 0.2746], ["Sc", "2e", 0.5286, 0.25, 0.1549], ["Ge", "2e", 0.4343, 0.25, 0.5516], ["Te", "2e", 0.2984, 0.25, 0.9041], ["Te", "2e", 0.6469, 0.25, 0.7815], ["Te", "2e", 0.7473, 0.25, 0.4198]], "relaxed_in": "r²SCAN+rVV10", "before_relaxation": {"source": "a calculated one from the Alexandria database", "space_group": "P2_1/m", "cell": {"a": 9.744, "b": 4.222, "c": 11.952, "beta": 113.84}, "sites": [["Cs", "2e", 0.0477, 0.25, 0.2756], ["Sc", "2e", 0.5235, 0.25, 0.1527], ["Ge", "2e", 0.4393, 0.25, 0.5561], ["Te", "2e", 0.3031, 0.25, 0.9009], ["Te", "2e", 0.6514, 0.25, 0.7865], ["Te", "2e", 0.7396, 0.25, 0.4159]]}}, "notes_on_the_results": {"notes": ["Through its 6 Te, Sc shares edges with 4 Sc and 2 Ge. Through its 3 Te, Ge shares edges with 2 Sc, and corners with 2 Ge (Ge–Te–Ge 96°). That count leaves out Cs.", "The relaxed crystal is itself among the listed phases, one from Alexandria.", "No moments survive from a start with parallel spins.", "The band gap is indirect, from a point near k = (0, 0.06, 0) to the zone-boundary point k = (0, 0, 0.5). The least direct gap lies at Γ. Here k is in the reciprocal axes of the conventional cell."], "on_the_method": {"known_error": "On compounds with a large volume per atom in our tests, it missed measured formation enthalpies by 0.06 eV per atom and volumes by 1.7% on average. Its competing phases and elements may have used any of our builds. Put on one zero, their energies agreed within 0.13 meV per atom in nine of ten, but about one magnetic run in fifty ended in another state."}}, "run_times": {"relaxation_and_ground_state": ["The learned potential PET-MAD, first guess at the structure, which DFT may not use (12 atoms): 19 s on 4 vCPUs (Intel Xeon).", "r²SCAN+rVV10 single point, 2 runs (12 atoms): 19 s (32 k-points) and 33 s (30 k-points, spin-polarised) on 4 vCPUs (Intel Xeon).", "r²SCAN+rVV10 single point (12 atoms, 128 k-points): 10 s on 16 vCPUs (Intel Xeon).", "r²SCAN+rVV10 relaxation, 2 runs (12 atoms): 14 s (48 k-points, 7 steps) and 19 s (120 k-points, 2 steps) on 16 vCPUs (Intel Xeon).", "r²SCAN+rVV10 single point with band energies, 2 runs (12 atoms, 60 k-points): 12 s (bands at 44 k-points) and 37 s (bands at 115 k-points) on 16 vCPUs (Intel Xeon).", "r²SCAN+rVV10+SOC single point with band energies, 2 runs (12 atoms, 32 k-points): 20 s (with a search for the band edges over many further k-points) and 24 s (bands at 13 k-points) on 16 vCPUs (Intel Xeon).", "Together these used 41 vCPU-minutes."]}}